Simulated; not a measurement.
{"material": "amorphous Ge₂₁S₇₉", "family": "chalcogenide glasses", "design": {"Ge": 21, "As": 0, "Sb": 0, "Si": 0, "Ga": 0, "chalcogens": {"S": 100}}, "nominal_atomic_percent": {"Ge": 21, "S": 79.0}, "method": "A learned potential (a NEP fitted to r²SCAN-D3) cooled 16 melts of about 400 atoms from 1400 K at 0.5 K/ps in LAMMPS. The melts were cooled under 0.1 GPa, which was then released. The densities and neighbours are the potential's, at 300 K, over the 16 that stayed amorphous. The mean coordination counts an atom's neighbours, which lie within 1.18 times the sum of the covalent radii. The neighbours are counted in the same way. The rest are means over small cells, which the potential quenched faster. r²SCAN-D3 in the DFT code relaxed the atoms without spin, in a cell whose volume the potential had set, and HSE06 was run on the result. A gap lies between a cell's highest filled and lowest empty levels at Γ. The gap without tail states leaves about four orbitals per hundred atoms out of each band. The formation energy is from the elements' crystals, with no correction. The quench is many orders of magnitude faster than any real melt's, and the glass has no hydrogen or pores, so a deposited film may be denser or lighter. This composition may crystallise or unmix when it is really melted. In tests r²SCAN-D3 lowered the potential's resting cells by 20 to 75 meV/atom, so the potential's structures are approximate.", "check_against_measurements": {"summary": "This method's density was compared with 44 bulk chalcogenide glasses. It was 5% low on average and 12% low at worst, and a change between any two was off by 4.4% (root mean square). Between like glasses of one series it did no better than keeping the volume of an atom constant. The error follows the composition, for a reason that is unchecked. Ge–As–Se glasses with at most 25% Ge and at least 60% Se were 6 to 10% too light and GeS₂ 12%, while selenides with 33 to 40% Ge were within 2%, glasses with Ga within about 3%, and tellurides 0 to 5% too light. The number density is the same quantity over the known mean mass, so it has the same errors. No deposited film was compared, and nor was any gap, formation energy or coordination number.", "properties": {"density": {"bar": "met", "least_change_taken_as_resolved": "13%"}, "number density": {"bar": "met", "least_change_taken_as_resolved": "13%"}}}, "density_g_per_cm3": {"mean": 2.269, "standard_error": 0.009}, "atoms_per_nm3": {"mean": 33.672, "standard_error": 0.133}, "mean_coordination": {"mean": 2.426, "standard_error": 0.002}, "formation_energy_ev_per_atom": {"mean": -0.144, "standard_error": 0.005}, "r2scan_gap_ev": {"mean": 1.38, "standard_error": 0.427}, "r2scan_gap_without_tail_states_ev": {"mean": 2.445, "standard_error": 0.029}, "hse06_gap_ev": {"mean": 1.901, "standard_error": 0.582}, "hse06_gap_without_tail_states_ev": {"mean": 3.2, "standard_error": 0.031}, "each_glass_density_g_per_cm3": [2.274, 2.248, 2.282, 2.236, 2.235, 2.31, 2.34, 2.233, 2.3, 2.297, 2.221, 2.307, 2.276, 2.229, 2.279, 2.236], "neighbours": {"Ge": {"Ge": {"number": 0.037, "distance_angstrom": 2.787}, "S": {"number": 4.0, "distance_angstrom": 2.244}}, "S": {"Ge": {"number": 1.063, "distance_angstrom": 2.244}, "S": {"number": 0.935, "distance_angstrom": 2.059}}}, "small_cells": {"asked": 6, "relaxed": 6, "with_hse06": 6, "whose_relaxation_ended_early": 0, "with_crystalline_order": 0}, "run_times": ["a learned potential's quench at 0.5 K/ps in LAMMPS, 4 melts to a run, 4 runs (400 atoms): 6,098 to 6,689 s each on 4 vCPUs (AMD EPYC).", "a learned potential's quench of 6 small cells in LAMMPS (81 atoms): 247 s on 4 vCPUs (AMD EPYC).", "r²SCAN-D3 relaxation, 6 runs (81 atoms): 79 to 479 s each on 16 vCPUs (AMD EPYC, Intel Xeon).", "r²SCAN-D3 single point, 6 runs (81 atoms): 7 to 17 s each on 16 vCPUs (AMD EPYC, Intel Xeon).", "HSE06 single point, 5 runs (81 atoms): 17 to 48 s each on 16 vCPUs (AMD EPYC, Intel Xeon).", "HSE06 single point (81 atoms): 254 s on 16 vCPUs (Intel Xeon)."]}